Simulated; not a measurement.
{"material": "Ir(001) on Al-ended AlB₂(0001) (aluminium diboride structure)", "family": "metal films on ceramics with which they would react", "design": {"metal": "Ir(001)", "substrate": "AlB2(0001):Al"}, "interface": "Ir(001) on Al-ended AlB₂(0001) (aluminium diboride structure)", "metal_structure": "fcc", "model": "A clean film on a clean face, at 0 K. It is strained to a common cell with at least six of its atoms to a layer, and never to a smaller one or a multiple of that, even where the two lattices match, so it usually meets the face at many different sites. The work of adhesion is the work to part them, or twice the metal's surface energy if that is less. The contact angle follows from it by the Young–Dupré equation.", "method": "r²SCAN+rVV10 with PAW at 450 eV, in the DFT code. The learned potential PET-MAD searched for the face's reconstruction and the film's placing, and DFT relaxed the lowest that it found, with the ceramic's lower half held and the film's outer layers rigid. There is no dipole correction. Each material's crystal and surface energy, and an insulator's band edges, were calculated once beforehand, and aren't among this design's timed runs.", "check_against_measurements": {"summary": "This method failed its check. On 45 pairs that would react, changes in the work of adhesion were 1.3 J/m² from those of liquid drops, mostly read at second hand, where 0.45 was allowed and predicting none gives 0.94. Under half of the large changes had the right sign. The drops' works were divided by 0.78, for temperature. A real drop lies on the products of its reaction, while this film lies on the unreacted crystal. The angle was not scored, and the height and any barrier are unchecked.", "properties": {}}, "warnings": ["This face's ending names its highest atoms, or an ionic crystal's highest cation, which needn't make up its whole outer plane."], "work_of_adhesion_J_per_m2": 6.19, "work_to_part_J_per_m2": 6.19, "work_to_part_before_sides_relax_J_per_m2": 6.74, "work_to_part_by_PET_MAD_J_per_m2": 5.77, "given_back_as_sides_relax_J_per_m2": {"film": 0.14, "ceramic": 0.4}, "contact_angle_degrees": 42, "metal_surface_energy_J_per_m2": 3.55, "ceramic_surface_energy_mean_of_both_faces_J_per_m2": 1.58, "first_layer_above_highest_ceramic_atom_angstrom": 1.7, "first_layer_to_nearest_ceramic_atom": {"Ir–B": {"least_angstrom": 3.81, "mean_angstrom": 3.94, "film_atoms": 10, "film_atoms_near_the_least": 10, "near_means_within_angstrom": 0.35}, "Ir–Al": {"least_angstrom": 2.45, "mean_angstrom": 2.48, "film_atoms": 10, "film_atoms_near_the_least": 10, "near_means_within_angstrom": 0.35}}, "in_the_top_angstrom_of_a_cell_of_the_bare_face": "1 Al", "area_angstrom2": 69.8, "film_principal_strains": [-0.0063, -0.0438], "angle_as_laid_between_film_shortest_in_plane_bond_and_face_shortest_repeat_degrees": 0.0, "k_mesh": [5, 2, 1], "crystals": ["AlB₂ is indexed in P6/mmm, with a = 2.994 Å, c = 3.259 Å, as DFT relaxed it. It started from the Materials Project's entry mp-944, which PET-MAD relaxed first."], "structure_relaxed_by_PET_MAD": {"cell_angstrom": [[0.0, 5.185, 0.0], [-13.471, 2.592, 0.0], [0.0, 0.0, 27.023]], "elements": ["B", "B", "B", "B", "B", "B", "B", "B", "B", "B", "B", "B", "B", "B", "B", "B", "B", "B", "Al", "Al", "Al", "Al", "Al", "Al", "Al", "Al", "Al", "B", "B", "B", "B", "B", "B", "B", "B", "B", "B", "B", "B", "B", "B", "B", "B", "B", "B", "Al", "Al", "Al", "Al", "Al", "Al", "Al", "Al", "Al", "B", "B", "B", "B", "B", "B", "B", "B", "B", "B", "B", "B", "B", "B", "B", "B", "B", "B", "Al", "Al", "Al", "Al", "Al", "Al", "Al", "Al", "Al", "Ir", "Ir", "Ir", "Ir", "Ir", "Ir", "Ir", "Ir", "Ir", "Ir", "Ir", "Ir", "Ir", "Ir", "Ir", "Ir", "Ir", "Ir", "Ir", "Ir", "Ir", "Ir", "Ir", "Ir", "Ir", "Ir", "Ir", "Ir", "Ir", "Ir", "Ir", "Ir", "Ir", "Ir", "Ir", "Ir", "Ir", "Ir", "Ir", "Ir"], "positions_angstrom": [[-8.972, 3.454, 5.5], [-10.469, 6.046, 5.5], [-5.979, 3.454, 5.5], [-7.476, 6.046, 5.5], [-2.985, 3.454, 5.5], [-4.482, 6.046, 5.5], [-11.966, 3.454, 5.5], [-13.463, 6.046, 5.5], [-1.488, 0.861, 5.5], [-10.469, 4.317, 5.5], [-11.966, 6.91, 5.5], [-7.476, 4.317, 5.5], [-8.972, 6.91, 5.5], [-4.482, 4.317, 5.5], [-5.979, 1.725, 5.5], [-13.463, 4.317, 5.5], [-1.489, 4.317, 5.5], [-2.985, 1.725, 5.5], [-10.469, 2.59, 6.964], [-11.965, 5.183, 6.964], [-7.475, 2.59, 6.964], [-8.972, 5.183, 6.964], [-4.482, 2.59, 6.964], [-5.978, 5.183, 6.964], [-13.462, 7.775, 6.964], [-1.488, 2.59, 6.964], [-2.985, 5.183, 6.964], [-8.98, 3.457, 8.723], [-10.477, 6.049, 8.723], [-5.987, 3.457, 8.723], [-7.484, 6.049, 8.723], [-2.994, 3.457, 8.723], [-4.49, 0.864, 8.723], [-11.974, 3.457, 8.723], [0.0, 3.457, 8.723], [-1.497, 0.864, 8.723], [-10.477, 4.321, 8.723], [-11.974, 6.913, 8.723], [-7.484, 4.321, 8.723], [-8.981, 1.728, 8.723], [-4.49, 4.321, 8.723], [-5.987, 1.728, 8.723], [0.0, 1.728, 8.723], [-1.497, 4.321, 8.723], [-2.994, 1.728, 8.723], [-10.48, 2.59, 10.376], [-11.97, 5.183, 10.372], [-7.491, 2.594, 10.374], [-8.983, 5.175, 10.385], [-4.497, 2.587, 10.364], [-6.002, 5.185, 10.373], [-0.008, -0.002, 10.366], [-1.5, 2.586, 10.363], [-3.003, 5.181, 10.364], [-8.976, 3.442, 11.886], [-10.477, 6.055, 11.877], [-5.984, 3.447, 11.848], [-7.494, 6.049, 11.931], [-3.0, 3.449, 11.843], [-4.499, 0.856, 11.93], [-11.981, 3.454, 11.908], [-13.48, 6.047, 11.854], [-1.509, 0.858, 11.923], [-10.482, 4.318, 11.937], [-11.978, 6.903, 11.924], [-7.482, 4.314, 11.961], [-8.978, 1.72, 11.926], [-4.493, 4.305, 11.94], [-5.999, 1.718, 11.876], [-13.488, 4.317, 11.891], [-1.503, 4.306, 11.929], [-3.01, 1.721, 11.874], [-11.253, 3.718, 13.99], [-13.892, 6.318, 13.944], [-8.592, 3.73, 13.983], [-10.996, 6.306, 13.956], [-5.923, 3.739, 13.968], [-6.135, 6.34, 13.944], [-13.967, 3.735, 13.957], [-3.186, 3.73, 13.948], [-3.247, 6.333, 13.941], [-15.306, 10.224, 15.61], [-15.328, 12.815, 15.646], [-18.031, 12.822, 15.644], [-20.724, 12.822, 15.727], [-23.36, 12.811, 15.738], [-26.053, 12.82, 15.613], [-18.033, 10.219, 15.585], [-20.736, 10.222, 15.711], [-23.383, 15.399, 15.718], [-26.092, 15.398, 15.633], [-13.96, 8.928, 17.634], [-13.978, 11.518, 17.647], [-16.679, 11.518, 17.637], [-19.373, 11.518, 17.643], [-22.052, 11.517, 17.691], [-24.736, 11.517, 17.647], [-16.664, 14.116, 17.639], [-19.348, 14.115, 17.655], [-22.052, 14.113, 17.662], [-24.762, 14.111, 17.66], [-15.319, 10.224, 19.606], [-15.319, 12.817, 19.606], [-18.013, 12.817, 19.606], [-20.707, 12.817, 19.606], [-23.402, 12.817, 19.606], [-26.096, 12.817, 19.606], [-18.013, 10.224, 19.606], [-20.707, 10.224, 19.606], [-23.402, 15.409, 19.606], [-26.096, 15.409, 19.606], [-13.972, 8.928, 21.523], [-13.972, 11.52, 21.523], [-16.666, 11.52, 21.523], [-19.36, 11.52, 21.523], [-22.054, 11.52, 21.523], [-24.749, 11.52, 21.523], [-16.666, 14.113, 21.523], [-19.36, 14.113, 21.523], [-22.054, 14.113, 21.523], [-24.749, 14.113, 21.523]]}, "structure_relaxed_by_DFT": {"cell_angstrom": [[0.0, 5.185, 0.0], [-13.471, 2.592, 0.0], [0.0, 0.0, 27.023]], "elements": ["B", "B", "B", "B", "B", "B", "B", "B", "B", "B", "B", "B", "B", "B", "B", "B", "B", "B", "Al", "Al", "Al", "Al", "Al", "Al", "Al", "Al", "Al", "B", "B", "B", "B", "B", "B", "B", "B", "B", "B", "B", "B", "B", "B", "B", "B", "B", "B", "Al", "Al", "Al", "Al", "Al", "Al", "Al", "Al", "Al", "B", "B", "B", "B", "B", "B", "B", "B", "B", "B", "B", "B", "B", "B", "B", "B", "B", "B", "Al", "Al", "Al", "Al", "Al", "Al", "Al", "Al", "Al", "Ir", "Ir", "Ir", "Ir", "Ir", "Ir", "Ir", "Ir", "Ir", "Ir", "Ir", "Ir", "Ir", "Ir", "Ir", "Ir", "Ir", "Ir", "Ir", "Ir", "Ir", "Ir", "Ir", "Ir", "Ir", "Ir", "Ir", "Ir", "Ir", "Ir", "Ir", "Ir", "Ir", "Ir", "Ir", "Ir", "Ir", "Ir", "Ir", "Ir"], "positions_angstrom": [[-8.972, 3.454, 5.5], [-10.469, 6.046, 5.5], [-5.979, 3.454, 5.5], [-7.476, 6.046, 5.5], [-2.985, 3.454, 5.5], [-4.482, 6.046, 5.5], [-11.966, 3.454, 5.5], [-13.463, 6.046, 5.5], [-1.488, 0.861, 5.5], [-10.469, 4.317, 5.5], [-11.966, 6.91, 5.5], [-7.476, 4.317, 5.5], [-8.972, 6.91, 5.5], [-4.482, 4.317, 5.5], [-5.979, 1.725, 5.5], [-13.463, 4.317, 5.5], [-1.489, 4.317, 5.5], [-2.985, 1.725, 5.5], [-10.469, 2.59, 6.964], [-11.965, 5.183, 6.964], [-7.475, 2.59, 6.964], [-8.972, 5.183, 6.964], [-4.482, 2.59, 6.964], [-5.978, 5.183, 6.964], [-13.462, 7.775, 6.964], [-1.488, 2.59, 6.964], [-2.985, 5.183, 6.964], [-8.98, 3.457, 8.723], [-10.477, 6.049, 8.723], [-5.987, 3.457, 8.723], [-7.484, 6.049, 8.723], [-2.994, 3.457, 8.723], [-4.49, 0.864, 8.723], [-11.974, 3.457, 8.723], [0.0, 3.457, 8.723], [-1.497, 0.864, 8.723], [-10.477, 4.321, 8.723], [-11.974, 6.913, 8.723], [-7.484, 4.321, 8.723], [-8.981, 1.728, 8.723], [-4.49, 4.321, 8.723], [-5.987, 1.728, 8.723], [0.0, 1.728, 8.723], [-1.497, 4.321, 8.723], [-2.994, 1.728, 8.723], [-10.478, 2.59, 10.36], [-11.964, 5.182, 10.358], [-7.492, 2.59, 10.368], [-8.973, 5.182, 10.373], [-4.49, 2.591, 10.36], [-5.999, 5.187, 10.357], [-0.008, 0.0, 10.351], [-1.492, 2.589, 10.357], [-3.003, 5.185, 10.35], [-8.978, 3.45, 11.86], [-10.472, 6.058, 11.839], [-5.982, 3.465, 11.838], [-7.492, 6.055, 11.896], [-2.992, 3.467, 11.833], [-4.494, 0.866, 11.906], [-11.976, 3.458, 11.872], [-13.472, 6.058, 11.834], [-1.5, 0.866, 11.892], [-10.487, 4.317, 11.901], [-11.974, 6.909, 11.894], [-7.486, 4.32, 11.923], [-8.98, 1.719, 11.892], [-4.489, 4.316, 11.922], [-5.993, 1.72, 11.847], [-13.482, 4.315, 11.864], [-1.494, 4.316, 11.906], [-3.003, 1.72, 11.853], [-11.265, 3.72, 13.962], [-13.874, 6.328, 13.931], [-8.587, 3.739, 13.963], [-10.956, 6.309, 13.921], [-5.904, 3.745, 13.958], [-6.193, 6.35, 13.914], [-13.986, 3.742, 13.938], [-3.174, 3.735, 13.942], [-3.277, 6.338, 13.922], [-15.303, 10.23, 15.625], [-15.334, 12.823, 15.649], [-18.038, 12.828, 15.659], [-20.726, 12.823, 15.714], [-23.366, 12.817, 15.74], [-26.046, 12.829, 15.618], [-18.034, 10.223, 15.61], [-20.731, 10.23, 15.714], [-23.385, 15.409, 15.697], [-26.094, 15.41, 15.65], [-13.962, 8.931, 17.646], [-13.974, 11.522, 17.648], [-16.674, 11.523, 17.645], [-19.362, 11.524, 17.654], [-22.051, 11.522, 17.683], [-24.743, 11.521, 17.655], [-16.663, 14.119, 17.65], [-19.352, 14.118, 17.66], [-22.052, 14.118, 17.662], [-24.756, 14.115, 17.66], [-15.318, 10.227, 19.611], [-15.318, 12.819, 19.611], [-18.012, 12.819, 19.611], [-20.706, 12.819, 19.611], [-23.4, 12.819, 19.611], [-26.094, 12.819, 19.611], [-18.012, 10.227, 19.611], [-20.706, 10.227, 19.611], [-23.4, 15.412, 19.611], [-26.094, 15.412, 19.611], [-13.97, 8.93, 21.528], [-13.97, 11.523, 21.528], [-16.665, 11.523, 21.528], [-19.359, 11.523, 21.528], [-22.053, 11.523, 21.528], [-24.747, 11.523, 21.528], [-16.665, 14.115, 21.528], [-19.359, 14.115, 21.528], [-22.053, 14.115, 21.528], [-24.747, 14.115, 21.528]]}, "notes_on_the_results": {"warnings": ["The ceramic's top, from which the height is taken, is at its highest Al, and 0.26 Å above the bare face's. Of the atoms in its outer 1 Å, 9 of 9 Al have risen by 0.21 to 0.26 Å.", "Relaxed from where they part, the two sides would give 6.26 J/m². The work to part is less, since a side lies lower when it's relaxed as it was first made.", "The ceramic itself would cleave for less than the work of adhesion, at 3.16 J/m².", "By PET-MAD's energies of known phases, these two would react, by 0.49 eV an atom. This is their contact before any new phase has grown."]}, "run_times": ["search of a film's placings with PET-MAD (121 atoms): 84 s on 16 vCPUs (Intel Xeon).", "r²SCAN+rVV10 relaxation of a slab, 5 runs (40 to 121 atoms): 36 to 586 s each on 16 vCPUs (AMD EPYC, Intel Xeon)."]}